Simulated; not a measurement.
{"formula": "Pt3Si", "space_group": "Pnma", "property": "surface energy and work function", "of": {"face": "(0 1 1)", "termination": "Pt, with PtSi at 0.33 Å beneath it as cut"}, "method": {"name": "r²SCAN on a slab", "program": "dft", "known_error": "In our r²SCAN tests, work functions were 0.2 eV too low on average and up to 0.7 (37 faces of 16 crystals), and five elements' mean surface energies within 21% of measurement; compounds' are untested."}, "notes": ["The surface stress is rough: in our test on one face of a metal, it went from 0.8 to 1.9 N/m with the mesh and the thickness.", "The cut breaks 26.4 Pt–Pt (2.81 to 3.00 Å) and 15.1 Pt–Si (2.40 to 2.55 Å) bonds per nm², for the two new faces together.", "The slab is bare and stoichiometric. A learned potential (PET-OMat) chose its cut and starting positions, from which r²SCAN relaxed it, with its middle held. A reconstruction may have been missed, and no other thickness was tried.", "The values leave out spin–orbit coupling."], "values": {"surface_energy_J_per_m2": 1.56, "work_function_eV": 5.26, "tensile_surface_stress_averaged_over_directions_N_per_m": 2.9, "outer_atoms_move_out_from_slab_middle_A": {"Pt": -0.14}}, "structure": {"cell": {"a": 5.656, "b": 7.574, "c": 5.54}, "sites": [["Pt", "4c", 0.0043, 0.25, 0.0796], ["Pt", "8d", 0.1807, 0.0482, 0.6867], ["Si", "4c", 0.4127, 0.25, -0.0023]], "relaxed_in": "r²SCAN", "starting_structure": "a calculated one from the Materials Project", "slab": {"atoms": 48, "thickness_A": 13.4, "surface_cell": {"a": 5.66, "b": 9.38, "gamma": 90.0}}}, "ground_state": {"method": "r²SCAN", "program": "dft", "energy_above_hull_meV_per_atom": 72, "magnetic_order": "none"}, "notes_on_the_results": {"notes": ["Another cut of this face gives 1.51 J/m²."]}, "run_times": {"this_property": ["The learned potential PET-OMat, first guess at the structure, which DFT may not use (16 atoms): 9 s on 4 vCPUs (AMD EPYC).", "The learned potential PET-OMat, screening and relaxations of candidate slabs, 3 runs (at most 112 atoms): from 80 s (1 face) to 6.1 min (14 faces) on 16 vCPUs (AMD EPYC), summing to 9.4 min.", "r²SCAN relaxation in a fixed cell, 4 runs (cell with vacuum): from 42 s (32 atoms, 49 k-points, 6 steps) to 90 s (48 atoms, 28 k-points, 7 steps) on 16 vCPUs (AMD EPYC), summing to 4.9 min.", "r²SCAN single point, 7 runs: from 24 s (16 atoms, 960 k-points) to 87 s (32 atoms, 80 k-points, cell with vacuum) on 16 vCPUs (AMD EPYC), summing to 5.3 min.", "Together these used 5.3 vCPU-hours.", "These runs were for 4 cuts of its faces together."]}}